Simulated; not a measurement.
{"property": "core-level binding energies and their shifts (XPS)", "surface": "bare monoclinic HfO₂(001)", "species": "Hhfac (hexafluoroacetylacetone (enol)), adsorbed whole. 1 of its O is bonded to 2 Hf of the surface; 1 of its O is bonded to 1 Hf of the surface; 1 of its C is bonded to 1 O of the surface; 1 of its F is bonded to 1 Hf of the surface. It donates 1 hydrogen bond. Within the slab 1 Hf–O bond opened.", "structure_from": "r²SCAN+rVV10 in our DFT code relaxed it, after a search with a learned potential. It's the lowest structure found in which the adsorbate stays whole, but the search also met a lower product of a reaction. In that functional it lies at -3.51 eV from the clean slab and the free adsorbate.", "series": ["Core levels after adsorption of Hhfac on monoclinic HfO₂(001), changing how the surface is ended"], "slab": "The slab was cut from the bulk crystal, with 4 trilayers, of which the lowest is held. Its back is bare and relaxed. Here its cell has 66 O, 32 Hf, 5 C, 6 F and 2 H in all, on 1.06 nm², which makes 0.95 of the added species per nm². The clean face is metastable, as a rearranged form of a slab of 96 atoms lies about 0.4 eV lower in r²SCAN+rVV10.", "definition": "A binding energy is the energy that takes one electron out of that atom's core shell, with the other electrons relaxed and the nuclei held, as in the main line of an X-ray photoelectron spectrum (XPS). It counts from the clean face's vacuum level, with the substrate's own lines held where they are on the clean face, as spectra are aligned in practice. A measured spectrum counts from the sample's Fermi level, and so lies several eV lower, so it's the distances between the lines here, the substrate's included, that compare with one. A shift is this line less the other, so that a positive one is a higher binding energy. Its initial-state part is the change in the depth of the shell's Kohn–Sham level without a hole, and its final-state part is the rest, which is negative where the hole is better screened. Satellites, multiplets and vibrations are left out.", "method": "Plane-wave PAW DFT in VASP 6.6.1, in r²SCAN, HSE06 and PBEsol, all on that one structure, with a cutoff of 450 eV, real-space projectors, Gaussian smearing of 0.05 eV, the Γ point, and the Coulomb kernel cut off across the vacuum. The PAW files are O, Hf_sv_GW, C, F and H. Each energy is the difference of two self-consistent total energies, with and without the hole (ΔSCF). The hole is spherical and has no spin, and the rest of the core is frozen. The runs have no spin. The electron leaves the slab. Our own classical correction turns the thin slab, with a hole in every cell, into a thick solid with one hole. It treats the hole as a charge in a layered dielectric (after Komsa and Pasquarello, Phys. Rev. Lett. 110, 095505, 2013), whose permittivity is the slab's own answer to a field in r²SCAN. With a hole the bands' fillings are held, with few or no empty bands, so VASP's warnings of too few bands and of their order are expected. The energy is minimised until a step gains under 3 meV, or for at most 16 steps (twice, if those still gain over 30), in PBEsol from the ground state's orbitals, and then in each other functional from the last one's. That aims at the state which grows out of the ground state, though where the hole pulls an empty level down, electrons can drift into it. Charges are Bader's, from critic2, and count the hole's own. They're only a rough guide to a shift, since a hole makes its atom's basin swell, and the border between two atoms of one element moves easily. So a species' gain of Bader electrons overstates what the hole draws from the slab, most of all where its atom is bonded to the surface. A bond here is a distance within about 0.4 Å of the sum of two covalent radii.", "scale": "The calculation gives only differences, so each functional is made to match one measured line of each element, which no shift depends on: F 1s at 694.31 eV in HF gas (as given by Beach, 1985); O 1s at 539.9 eV in H2O gas (as given by Ozaki et al., 2016); C 1s at 290.84 eV in CH4 gas (as given by Wang and Chong, 2025); Hf 4f7/2 at 14.2 eV from the Fermi level in hafnium (as given by the X-Ray Data Booklet), with HSE06 made to match r²SCAN on HfCl4 gas instead. ", "known_errors": "Our lab check was on OH, water and small molecules on oxides, half of them on TiO₂. r²SCAN missed 14 measured shifts between two lines of one element in one sample by 0.30 eV on average, or 11% of their mean size (HSE06 by 0.31 eV and PBEsol by 0.29 eV), and by 1.1 at most, and had the right sign in 14 of the 14 of 0.2 eV or more. It missed 4 distances between lines of unlike elements by 0.34 eV on average, or 0.16% (HSE06 by 0.26 eV and PBEsol by 0.53 eV), and by 0.5 at most. That met our own marks. It had no case like this one, with such a species on this sort of substrate, so these values' errors may be larger. A transition metal's own line in a compound is less sure: r²SCAN missed 6 measured shifts of Ti, Cr, Fe and Co between gases by 0.45 eV on average, or 18% (HSE06 by 0.30 eV). The scale of Hf is set in a metallic crystal, and carries over to other materials less well. On such scales r²SCAN's binding energies of gases were off from measurements by -0.1 to +0.1 eV for Sn, -1.2 to -0.3 eV for Ti, -1.1 to -0.3 eV for Cr, +0.3 to +0.4 eV for Fe and +0.2 to +0.9 eV for Co (at most 0.3%), and no other element was tested. A distance between such a line and another element's has that error too, and shifts between like compounds should be surer. On the molecules by which we chose the PAW files, r²SCAN's shifts differed on average from those of all-electron PySCF, whose whole core relaxes, by 0.03 eV for F (3%; 8 molecules; 0.01 eV in the final-state part alone), 0.03 eV for O (2%; 8 molecules; 0.05 eV in the final-state part alone), 0.05 eV for C (1%; 10 molecules; 0.03 eV in the final-state part alone) and 0.04 eV for Hf (2%; 3 molecules; 0.25 eV in the final-state part alone). In tests on a few insulators and semiconductors, a line moved by 0.03 eV on average and 0.16 at most with the holes twice as far apart, at the same coverage (21 holes, in PBEsol); by 0.03 eV on average and 0.10 at most with a thicker slab (9 holes, in PBEsol); by 0.01 eV on average and 0.08 at most with a finer k-mesh (15 holes, in PBEsol); by 0.03 eV on average and 0.13 at most with a cutoff of 600 eV and exact projectors (9 holes, in r²SCAN). Between our thin slabs of one compound, the distance of the substrate's own lines from each other varies by up to about 0.4 eV (0.7 in SrTiO₃). No shift of a surface species from a free molecule was checked against measurements, and such a one also has the error of the face's vacuum level. The lines are for this coverage, and include the field of the species in the other cells. In three PBEsol tests outside metals, a quarter of the coverage moved a line by 0.14 to 0.37 eV, or 14 to 27% of the species' change to the vacuum level. A line also depends on its structure: bonds 0.02 Å shorter moved one molecule's Hf 4f by 0.22 eV.", "substrate": {"about": "Its own lines are of a hole on one atom near the clean slab's middle, which is only 5 Å under its outermost atoms, moved by their initial-state shifts to the mean of that element's atoms there.", "binding_energy_eV": {"Hf 4f7/2": {"r²SCAN": 22.11, "HSE06": 22.1, "PBEsol": 21.76}, "O 1s": {"r²SCAN": 536.05, "HSE06": 536.04, "PBEsol": 536.18}}, "standard_deviation_of_those_atoms'_levels_in_r²SCAN_eV": {"Hf": 0.02, "O": 0.19}, "electronic_permittivity_in_the_slab's_middle_in_r²SCAN": 4.2, "change_of_the_vacuum_level_from_the_clean_face's_in_r²SCAN_eV": -0.21}, "lines": [{"line": "F 1s", "atom": "F1", "which_is": "F in Hhfac, bonded to C, and to Hf of the surface", "atoms_like_it_with_itself": 1, "bond_lengths_ang": {"C": [1.43], "surface Hf": [2.37]}, "height_over_the_clean_face's_outermost_heavy_atom_ang": 1.0, "binding_energy_eV": {"r²SCAN": 693.93, "HSE06": 693.94, "PBEsol": 693.82}, "shifts": [{"from": "free Hhfac's F bonded to C (the mean of 3 such atoms, at 694.56 eV in r²SCAN, which lie from 694.52 to 694.63)", "eV": {"r²SCAN": -0.63, "HSE06": -0.64, "PBEsol": -0.7}, "initial-state_part_in_r²SCAN_eV": 1.15, "final-state_part_in_r²SCAN_eV": -1.78}], "in_r²SCAN": {"bader_charge_without_and_with_the_hole_e": [-0.67, 0.03], "species'_gain_of_bader_electrons_with_the_hole": 0.14, "correction_for_the_hole's_images_already_included_eV": 3.26}}, {"line": "O 1s", "atom": "O2", "which_is": "O in Hhfac, bonded to C, and to 2 Hf of the surface", "atoms_like_it_with_itself": 1, "bond_lengths_ang": {"C": [1.33], "surface Hf": [2.16, 2.23]}, "height_over_the_clean_face's_outermost_heavy_atom_ang": 0.4, "binding_energy_eV": {"r²SCAN": 537.96, "HSE06": 537.93, "PBEsol": 538.01}, "shifts": [{"from": "the substrate's own line", "eV": {"r²SCAN": 1.91, "HSE06": 1.89, "PBEsol": 1.83}, "initial-state_part_in_r²SCAN_eV": 1.15, "final-state_part_in_r²SCAN_eV": 0.76}, {"from": "free Hhfac's O bonded to C", "eV": {"HSE06": -0.98}, "initial-state_part_in_r²SCAN_eV": 0.29, "final-state_part_in_r²SCAN_eV": -1.23}], "in_r²SCAN": {"bader_charge_without_and_with_the_hole_e": [-1.27, -0.75], "species'_gain_of_bader_electrons_with_the_hole": 0.25, "correction_for_the_hole's_images_already_included_eV": 3.19}}, {"line": "C 1s", "atom": "C3", "which_is": "C in Hhfac, bonded to O and 2 C, and to O of the surface", "atoms_like_it_with_itself": 1, "bond_lengths_ang": {"O": [1.47], "C": [1.5, 1.54], "surface O": [1.35]}, "height_over_the_clean_face's_outermost_heavy_atom_ang": 1.2, "binding_energy_eV": {"r²SCAN": 294.44, "HSE06": 294.64, "PBEsol": 294.33}, "shifts": [{"from": "free Hhfac's C bonded to O and 2 C (the one at 294.33 eV in r²SCAN, 1.31, 1.36 and 1.52 Å from its heavy neighbours)", "eV": {"r²SCAN": 0.11, "HSE06": 0.15, "PBEsol": 0.06}, "initial-state_part_in_r²SCAN_eV": 1.1, "final-state_part_in_r²SCAN_eV": -0.99}], "in_r²SCAN": {"bader_charge_without_and_with_the_hole_e": [1.15, -0.01], "species'_gain_of_bader_electrons_with_the_hole": 0.75, "correction_for_the_hole's_images_already_included_eV": 3.26}}, {"line": "O 1s", "atom": "O4", "which_is": "O in Hhfac, bonded to H and C, and to Hf of the surface", "atoms_like_it_with_itself": 1, "bond_lengths_ang": {"H": [1.05], "C": [1.47], "surface Hf": [2.21]}, "hydrogen_bonds": ["donated to O, 1.54 Å from the H"], "height_over_the_clean_face's_outermost_heavy_atom_ang": 0.6, "binding_energy_eV": {"r²SCAN": 538.46, "HSE06": 538.5, "PBEsol": 538.45}, "shifts": [{"from": "the substrate's own line", "eV": {"r²SCAN": 2.41, "HSE06": 2.46, "PBEsol": 2.26}, "initial-state_part_in_r²SCAN_eV": 1.62, "final-state_part_in_r²SCAN_eV": 0.79}, {"from": "free Hhfac's O bonded to H and C", "eV": {"r²SCAN": -1.97, "HSE06": -1.91, "PBEsol": -1.95}, "initial-state_part_in_r²SCAN_eV": -0.25, "final-state_part_in_r²SCAN_eV": -1.72}], "in_r²SCAN": {"bader_charge_without_and_with_the_hole_e": [-1.21, -0.74], "species'_gain_of_bader_electrons_with_the_hole": 0.3, "correction_for_the_hole's_images_already_included_eV": 3.15}}, {"line": "F 1s", "atom": "F5", "which_is": "F in Hhfac, bonded to C", "atoms_like_it_with_itself": 3, "bond_lengths_ang": {"C": [1.36]}, "height_over_the_clean_face's_outermost_heavy_atom_ang": 2.1, "binding_energy_eV": {"r²SCAN": 693.36, "HSE06": 693.37, "PBEsol": 693.29}, "shifts": [{"from": "free Hhfac's F bonded to C (the mean of 3 such atoms, at 694.42 eV in r²SCAN)", "eV": {"r²SCAN": -1.06, "HSE06": -1.1, "PBEsol": -1.09}, "initial-state_part_in_r²SCAN_eV": 0.15, "final-state_part_in_r²SCAN_eV": -1.21}], "in_r²SCAN": {"bader_charge_without_and_with_the_hole_e": [-0.66, 0.06], "species'_gain_of_bader_electrons_with_the_hole": 0.12, "range_of_the_like_atoms'_initial-state_shifts_from_this_one_eV": [-0.08, 0.07], "correction_for_the_hole's_images_already_included_eV": 3.47}}, {"line": "F 1s", "atom": "F6", "which_is": "F in Hhfac, bonded to C", "atoms_like_it_with_itself": 2, "bond_lengths_ang": {"C": [1.32]}, "height_over_the_clean_face's_outermost_heavy_atom_ang": 2.9, "binding_energy_eV": {"r²SCAN": 694.29, "HSE06": 694.32, "PBEsol": 694.21}, "shifts": [{"from": "free Hhfac's F bonded to C (the mean of 3 such atoms, at 694.56 eV in r²SCAN, which lie from 694.52 to 694.63)", "eV": {"r²SCAN": -0.27, "HSE06": -0.26, "PBEsol": -0.31}, "initial-state_part_in_r²SCAN_eV": 0.71, "final-state_part_in_r²SCAN_eV": -0.98}], "in_r²SCAN": {"bader_charge_without_and_with_the_hole_e": [-0.66, 0.08], "species'_gain_of_bader_electrons_with_the_hole": 0.19, "correction_for_the_hole's_images_already_included_eV": 3.49}}, {"line": "C 1s", "atom": "C7", "which_is": "C in Hhfac, bonded to 2 C and O", "atoms_like_it_with_itself": 1, "bond_lengths_ang": {"C": [1.33, 1.51], "O": [1.33]}, "height_over_the_clean_face's_outermost_heavy_atom_ang": 1.7, "binding_energy_eV": {"r²SCAN": 292.56, "HSE06": 292.69, "PBEsol": 292.51}, "shifts": [{"from": "free Hhfac's C bonded to O and 2 C (the one at 294.47 eV in r²SCAN, 1.23, 1.43 and 1.54 Å from its heavy neighbours)", "eV": {"r²SCAN": -1.9, "HSE06": -2.04, "PBEsol": -1.85}, "initial-state_part_in_r²SCAN_eV": -0.56, "final-state_part_in_r²SCAN_eV": -1.34}], "in_r²SCAN": {"bader_charge_without_and_with_the_hole_e": [0.72, -0.52], "species'_gain_of_bader_electrons_with_the_hole": 0.24, "correction_for_the_hole's_images_already_included_eV": 3.35}}, {"line": "C 1s", "atom": "C8", "which_is": "C in Hhfac, bonded to 3 F and C", "atoms_like_it_with_itself": 1, "bond_lengths_ang": {"F": [1.33, 1.34, 1.36], "C": [1.51]}, "height_over_the_clean_face's_outermost_heavy_atom_ang": 2.5, "binding_energy_eV": {"r²SCAN": 297.97, "HSE06": 298.22, "PBEsol": 297.73}, "shifts": [{"from": "free Hhfac's C bonded to 3 F and C (the one at 298.76 eV in r²SCAN, 1.32, 1.34, 1.35 and 1.54 Å from its heavy neighbours)", "eV": {"r²SCAN": -0.78, "HSE06": -0.82, "PBEsol": -0.81}, "initial-state_part_in_r²SCAN_eV": 0.23, "final-state_part_in_r²SCAN_eV": -1.01}], "in_r²SCAN": {"bader_charge_without_and_with_the_hole_e": [1.81, 0.84], "species'_gain_of_bader_electrons_with_the_hole": 0.16, "correction_for_the_hole's_images_already_included_eV": 3.49}}, {"line": "C 1s", "atom": "C9", "which_is": "C in Hhfac, bonded to 3 F and C", "atoms_like_it_with_itself": 1, "bond_lengths_ang": {"F": [1.31, 1.32, 1.43], "C": [1.54]}, "height_over_the_clean_face's_outermost_heavy_atom_ang": 1.9, "doubt": "Its energy was slow to settle, probably as electrons drifted into a level that the hole pulls down. So every functional's value may include some or all of that transfer, and a measured line may be split, or lie higher. ", "binding_energy_eV": {"r²SCAN": 298.17, "HSE06": 298.49, "PBEsol": 297.93}, "shifts": [{"from": "free Hhfac's C bonded to 3 F and C (the one at 299.11 eV in r²SCAN, 1.34, 1.34, 1.34 and 1.52 Å from its heavy neighbours)", "eV": {"HSE06": -0.87, "PBEsol": -0.96}, "initial-state_part_in_r²SCAN_eV": 0.39, "final-state_part_in_r²SCAN_eV": -1.33}], "in_r²SCAN": {"bader_charge_without_and_with_the_hole_e": [1.79, 0.89], "species'_gain_of_bader_electrons_with_the_hole": 0.25, "correction_for_the_hole's_images_already_included_eV": 3.35}}, {"line": "C 1s", "atom": "C10", "which_is": "C in Hhfac, bonded to H and 2 C", "atoms_like_it_with_itself": 1, "bond_lengths_ang": {"H": [1.08], "C": [1.33, 1.5]}, "height_over_the_clean_face's_outermost_heavy_atom_ang": 2.2, "binding_energy_eV": {"r²SCAN": 290.4, "HSE06": 290.48, "PBEsol": 290.43}, "shifts": [{"from": "free Hhfac's C bonded to H and 2 C", "eV": {"r²SCAN": -1.39, "HSE06": -1.35, "PBEsol": -1.38}, "initial-state_part_in_r²SCAN_eV": -0.01, "final-state_part_in_r²SCAN_eV": -1.38}], "in_r²SCAN": {"bader_charge_without_and_with_the_hole_e": [-0.05, -1.22], "species'_gain_of_bader_electrons_with_the_hole": 0.23, "correction_for_the_hole's_images_already_included_eV": 3.37}}, {"line": "Hf 4f7/2", "atom": "Hf11", "which_is": "surface Hf bonded to 4 O, and to O and F of the species", "atoms_like_it_with_itself": 1, "bond_lengths_ang": {"O": [1.91, 1.97, 2.08, 2.16], "species O": [2.21], "species F": [2.37]}, "height_over_the_clean_face's_outermost_heavy_atom_ang": -0.8, "binding_energy_eV": {"r²SCAN": 22.43, "HSE06": 22.45, "PBEsol": 22.07}, "shifts": [{"from": "the substrate's own line", "eV": {"r²SCAN": 0.32, "HSE06": 0.35, "PBEsol": 0.32}, "initial-state_part_in_r²SCAN_eV": 0.1, "final-state_part_in_r²SCAN_eV": 0.22}], "in_r²SCAN": {"bader_charge_without_and_with_the_hole_e": [2.59, 2.74], "correction_for_the_hole's_images_already_included_eV": 2.96}}, {"line": "O 1s", "atom": "O12", "which_is": "surface O bonded to Hf, and to C of the species", "atoms_like_it_with_itself": 1, "bond_lengths_ang": {"Hf": [2.07], "species C": [1.35]}, "height_over_the_clean_face's_outermost_heavy_atom_ang": 0.2, "binding_energy_eV": {"r²SCAN": 537.06, "HSE06": 537.03, "PBEsol": 537.09}, "shifts": [{"from": "the substrate's own line", "eV": {"r²SCAN": 1.01, "HSE06": 0.99, "PBEsol": 0.91}, "initial-state_part_in_r²SCAN_eV": 0.18, "final-state_part_in_r²SCAN_eV": 0.83}], "in_r²SCAN": {"bader_charge_without_and_with_the_hole_e": [-1.25, -0.73], "correction_for_the_hole's_images_already_included_eV": 3.14}}, {"line": "Hf 4f7/2", "atom": "Hf13", "which_is": "surface Hf bonded to 6 O, and to O of the species", "atoms_like_it_with_itself": 1, "bond_lengths_ang": {"O": [2.0, 2.07, 2.07, 2.18, 2.25, 2.3], "species O": [2.23]}, "height_over_the_clean_face's_outermost_heavy_atom_ang": -1.1, "binding_energy_eV": {"r²SCAN": 22.27, "HSE06": 22.26, "PBEsol": 21.89}, "shifts": [{"from": "the substrate's own line", "eV": {"r²SCAN": 0.16, "HSE06": 0.16, "PBEsol": 0.14}, "initial-state_part_in_r²SCAN_eV": 0.03, "final-state_part_in_r²SCAN_eV": 0.13}], "in_r²SCAN": {"bader_charge_without_and_with_the_hole_e": [2.65, 2.8], "correction_for_the_hole's_images_already_included_eV": 2.98}}, {"line": "Hf 4f7/2", "atom": "Hf14", "which_is": "surface Hf bonded to 5 O, and to O of the species", "atoms_like_it_with_itself": 1, "bond_lengths_ang": {"O": [2.02, 2.06, 2.07, 2.12, 2.28], "species O": [2.16]}, "height_over_the_clean_face's_outermost_heavy_atom_ang": -0.9, "binding_energy_eV": {"r²SCAN": 22.25, "HSE06": 22.25, "PBEsol": 21.9}, "shifts": [{"from": "the substrate's own line", "eV": {"r²SCAN": 0.14, "HSE06": 0.15, "PBEsol": 0.14}, "initial-state_part_in_r²SCAN_eV": 0.02, "final-state_part_in_r²SCAN_eV": 0.12}], "in_r²SCAN": {"bader_charge_without_and_with_the_hole_e": [2.65, 2.78], "correction_for_the_hole's_images_already_included_eV": 2.97}}], "agreement_of_the_functionals": {"shifts_whose_sign_they_agree_on": 15, "shifts_whose_sign_they_disagree_on": 0, "other_shifts_within_0.1_eV_of_zero_in_one_or_more": 1, "their_mean_span": "0.07 eV, or 7% of the shifts' mean size"}, "clean_face's_top_atoms'_binding_energies_in_r²SCAN_eV": ["O bonded to 2 Hf, 0.3 Å deep: 535.15", "Hf bonded to 5 O, 0.9 Å deep: 22.14", "Hf bonded to 6 O, 1.1 Å deep: 21.97", "O bonded to 3 Hf, 1.7 Å deep: 536.33", "O bonded to 4 Hf, 2.0 Å deep: 536.36", "O bonded to 4 Hf, 2.6 Å deep: 536.13"], "structure": {"about": "In Å, with z along the outward normal. The atoms with lines are numbered, and the rest of the species and the slab's nearest atoms follow.", "cell_ang": [[10.179, 0.0, 0.0], [0.0, 10.368, 0.0], [0.0, 0.0, 24.0]], "atoms": ["F1 0.00 0.00 0.00", "O2 4.94 -0.35 -0.61", "C3 2.36 -0.16 0.25", "O4 2.25 1.19 -0.34", "F5 6.63 1.01 1.09", "F6 0.82 0.58 1.94", "C7 4.71 -0.26 0.70", "C8 5.97 -0.11 1.51", "C9 1.00 -0.30 0.97", "C10 3.49 -0.18 1.22", "Hf11 0.60 1.43 -1.80", "O12 2.40 -1.07 -0.75", "Hf13 3.90 -1.69 -2.05", "Hf14 5.93 1.10 -1.86", "F 0.76 -1.50 1.41", "F 6.81 -1.14 1.35", "F 5.73 0.03 2.82", "H 3.32 -0.06 2.28", "H 3.19 1.61 -0.52", "O 4.46 2.35 -0.99", "O -0.51 2.71 -0.91", "O 2.00 2.53 -2.62", "O 4.81 -3.11 -0.98", "O 7.09 2.60 -2.56", "O 5.29 -0.40 -3.11", "O 2.28 -2.80 -2.70", "O 7.66 0.05 -1.43", "O 0.13 -0.24 -2.94", "O -0.36 2.28 -3.54", "O 4.89 -2.99 -3.60", "O 4.82 2.14 -3.56", "O 2.86 -0.56 -3.76", "Hf 3.50 3.78 -2.10", "Hf -1.41 -1.44 -2.14", "O -0.35 -2.76 -1.01", "Hf -1.60 3.86 -2.12", "Hf 6.12 -4.11 -1.98", "Hf 1.20 3.33 -4.46", "Hf 6.27 3.33 -4.42", "Hf 0.92 -3.97 -1.90", "Hf 1.34 -1.78 -4.39", "Hf 6.36 -1.82 -4.49", "Hf 4.04 0.70 -4.78"]}, "run_times": ["the ground state of a slab in VASP, in PBEsol and then r²SCAN and then HSE06, with its answer to a field (111 atoms): 1,848 s on 16 vCPUs (Intel Xeon).", "a core hole of a slab in VASP, in PBEsol and then r²SCAN and then HSE06, 14 runs (111 atoms): 1,206 to 1,731 s each on 16 vCPUs (AMD EPYC, Intel Xeon)."]}